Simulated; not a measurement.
{"formula": "KSb", "space_group": "P2_1/c", "property": "relaxed structure and ground state", "method": {"name": "r²SCAN", "program": "ABINIT 10.8.3", "in_general": "The crystal is relaxed with density functional theory in ABINIT, a plane-wave PAW code, using r²SCAN, a meta-GGA functional, with spin. DFT starts from a learned potential's guess (PET-MAD or PET-OMat) where that lies near the starting structure, and from the starting structure too where the guess goes far. A few collinear magnetic orders are tried wherever a moment survives, and the relaxation keeps the starting symmetry unless such an order lowers it. All this is at 0 K, for perfectly ordered crystals, without zero-point energy, spin–orbit coupling, a Hubbard U or long-range dispersion forces. ABINIT's PAW files are the JTH set, which was made with PBE."}, "values": {"volume_Å3_per_atom": 38.67, "density_g_per_cm3": 3.45, "formation_energy_eV_per_atom": -0.582, "band_gap_eV": 0.93, "least_direct_gap_eV": 0.94, "magnetic_order": "none"}, "structure": {"cell": {"a": 7.231, "b": 6.997, "c": 13.485, "beta": 114.93}, "sites": [["K", "4e", 0.2194, 0.0997, 0.3306], ["K", "4e", 0.2425, 0.6675, 0.5333], ["Sb", "4e", 0.3212, 0.1676, 0.6232], ["Sb", "4e", 0.3219, 0.5992, 0.2864]], "relaxed_in": "r²SCAN", "starting_structure": "a measured one from the Crystallography Open Database", "before_relaxation": {"space_group": "P2_1/c", "cell": {"a": 7.156, "b": 6.917, "c": 13.355, "beta": 115.17}, "sites": [["K", "4e", 0.2189, 0.101, 0.3318], ["K", "4e", 0.2395, 0.6668, 0.5317], ["Sb", "4e", 0.3191, 0.1662, 0.6231], ["Sb", "4e", 0.3222, 0.6009, 0.2865]]}}, "measured": ["Measured at an unlisted temperature: a = 7.156 Å, b = 6.917 Å, c = 13.355 Å and β = 115.17° (Zeitschrift für Kristallographie 155, 307, 1981; COD 8103558). The relaxed volume is 3.4% larger. In the measured cell, the relaxed fractional coordinates put every atom within 0.03 Å of its measured place."], "notes_on_the_results": {"notes": ["Relaxed KSb: space group P2_1/c, 16 atoms in the primitive cell, 38.67 Å³ per atom, 3.45 g/cm³", "Neighbours: K1 has 6 Sb at 3.55 to 3.73 Å and 2 K at 3.89 and 4.03 Å [1 more Sb at 4.23 Å]. K2 has 6 Sb at 3.59 to 3.89 Å and 3 K (1 at 3.89, 1 at 3.99 and 1 at 4.03 Å) [1 more Sb at 4.37 Å]. Sb1 has 2 Sb at 2.86 and 2.88 Å (109° apart) and 6 K at 3.57 to 3.89 Å [1 more K at 4.37 Å]. Sb2 has 2 Sb at 2.86 and 2.88 Å (114° apart) and 6 K at 3.55 to 3.68 Å [1 more K at 4.23 Å].", "Formation energy: −0.582 eV per atom, from bcc K (space group Im-3m) and rhombohedral Sb (space group R-3m).", "Magnetism: no moments survive from a start with parallel spins.", "Band gap (r²SCAN): 0.93 eV, indirect, from a point near k = (0.17, 0.03, 0.22) to a point near k = (0.25, 0, −0.01). At their nearest, the two edges' k-points lie 0.11 Å⁻¹ apart. The least direct gap is 0.94 eV, at a point near k = (0.22, 0, −0.01). Here k is in the reciprocal axes of the conventional cell."]}, "run_times": {"this_calculation": ["ABINIT, r²SCAN single point (16 atoms, 12 k-points, spin-polarised, light settings): 8.8 min on 16 vCPUs (Intel Xeon).", "The learned potential PET-OMat, finite-difference Hessian to precondition DFT's relaxation, 2 runs (16 atoms): 10 to 11 s each on 4 vCPUs (AMD EPYC).", "ABINIT, r²SCAN relaxation, 2 runs (16 atoms): 29 min (36 k-points, 3 steps) and 31 min (12 k-points, 5 steps) on 16 vCPUs (Intel Xeon).", "ABINIT, r²SCAN single point with band energies (16 atoms, 18 k-points, bands at 114 k-points): 29 min on 16 vCPUs (Intel Xeon).", "Together these used 26 vCPU-hours."]}}